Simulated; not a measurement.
{"formula": "PtHg2", "space_group": "P4/mmm", "property": "sound speeds, the Debye temperature, and rough estimates of the thermal conductivity", "method": {"name": "Christoffel's equation for sound, starting from the crystal as relaxed in MS2", "program": "VASP 6.6.1", "run_in": "MS2", "by_quantity": ["Debye temperature, longitudinal speed of sound, transverse speed of sound: MS2, from the elastic constants"], "in_general": "The elastic constants, from strained cells in the ground state's own method, give the speeds and the Debye temperature. Cahill's model gives the conductivity of a glass, and Slack's formula a rough one for the crystal, with no scattering calculated and the anharmonicity guessed from Poisson's ratio. In our test on 51 measured crystals, with r²SCAN's elastic constants, Slack's was typically off by a factor of 2.6, either way. The ground state's own program gives the stresses. Our own scripts fit the elastic constants to them, and apply the published formulas."}, "structure": {"cell": {"a": 4.716, "c": 2.922}, "sites": [["Pt", "1a", 0, 0, 0], ["Hg", "2e", 0, 0.5, 0.5]], "relaxed_in": "MS2", "starting_structure": "a measured one from the Crystallography Open Database"}, "values": {"longitudinal_sound_speed_of_a_polycrystal_in_km/s": 3.2, "shear_sound_speed_of_a_polycrystal_in_km/s": 1.47, "Debye_mean_of_the_sound_speeds_in_km/s": 1.62, "highest_sound_speed_in_any_direction_in_km/s": 3.87, "lowest_sound_speed_in_any_direction_in_km/s": 0.79, "acoustic_impedance_of_a_polycrystal_in_MRayl": 48.8, "Debye_temperature_from_the_elastic_constants_in_K": 173, "least_lattice_thermal_conductivity_at_300_K_by_Cahill's_model_in_W/(m_K)": 0.43, "lattice_thermal_conductivity_at_300_K_by_Slack's_formula_in_W/(m_K)": null}, "notes_on_the_results": {"notes": ["Sound, from the elastic constants by VASP's MS2: in a polycrystal 3.20 km/s lengthwise and 1.47 in shear, from a bulk modulus of 112 GPa, a shear modulus of 33.0 GPa and a density of 15.24 g/cm³. Its acoustic impedance is 48.8 MRayl.", "The three waves' speeds in km/s are 3.41, 1.57 and 0.79 along a; 3.87, 1.57 and 1.57 along c. Over all directions they range from 0.79 to 3.87.", "Debye temperature: 173 K, from a mean speed of 1.62 km/s, which is over the single crystal's directions and weights the slowest waves most.", "Cahill's model gives 0.43 W/(m K) at 300 K for the conductivity that its lattice would have as a glass, which is roughly the least that it could have.", "In MS2 it is a metal, whose electrons carry and scatter heat, so Slack's estimate is left out."]}, "run_times": {"this_calculation": ["The learned potential PET-OMat, finite-difference Hessian to precondition DFT's relaxation, 4 runs (3 atoms): 1 s each on 4 vCPUs (AMD EPYC), summing to 4 s.", "VASP, MS2 relaxation in a fixed cell for the elastic constants, 4 runs (3 atoms, 6,400 k-points, 1 step): 2.7 to 7.3 min each on 32 vCPUs, summing to 20 min.", "Together these used 11 vCPU-hours."]}}